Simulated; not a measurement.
{"material": "Ir(001) on AlN(11−20) (wurtzite structure)", "family": "metal films on covalent crystals", "design": {"metal": "Ir(001)", "substrate": "AlN(11-20)"}, "interface": "Ir(001) on AlN(11−20) (wurtzite structure)", "metal_structure": "fcc", "model": "A clean film on a clean face, at 0 K. It is strained to a common cell with at least six of its atoms to a layer, and never to a smaller one or a multiple of that, even where the two lattices match, so it usually meets the face at many different sites. The work of adhesion is the work to part them, or twice the metal's surface energy if that is less. The contact angle follows from it by the Young–Dupré equation.", "method": "r²SCAN+rVV10 with PAW at 450 eV, in the DFT code. The learned potential PET-MAD searched for the face's reconstruction and the film's placing, and DFT relaxed the lowest that it found, with the ceramic's lower half held and the film's outer layers rigid. There is no dipole correction. Each material's crystal and surface energy, and an insulator's band edges, were calculated once beforehand, and aren't among this design's timed runs.", "check_against_measurements": {"summary": "This method failed its check. The work of adhesion was compared with published wetting, mostly read at second hand. Nearly all is of liquid drops, whose works were divided by 0.78, the median ratio of the liquids' measured tensions to the calculated surface energies. On 27 pairs, changes were 0.65 J/m² off, where 0.45 was allowed and predicting none gives 0.61, and the values were 0.7 J/m² too high on average, perhaps because the measured faces were oxidised. Changes of metal on one crystal were 0.44 off, against 0.70, and changes of crystal 0.92, against 0.36. The angle was not scored, and the height and the barrier are unchecked. Only six of the listed crystals were compared, and no film of Sb, Bi or a compound.", "properties": {}}, "work_of_adhesion_J_per_m2": 3.09, "work_to_part_J_per_m2": 3.09, "work_to_part_before_sides_relax_J_per_m2": 3.88, "work_to_part_by_PET_MAD_J_per_m2": 2.34, "given_back_as_sides_relax_J_per_m2": {"film": 0.34, "ceramic": 0.45}, "contact_angle_degrees": 97, "metal_surface_energy_J_per_m2": 3.55, "ceramic_surface_energy_mean_of_both_faces_J_per_m2": 2.71, "first_layer_above_highest_ceramic_atom_angstrom": 2.08, "first_layer_to_nearest_ceramic_atom": {"Ir–Al": {"least_angstrom": 2.38, "mean_angstrom": 2.62, "film_atoms": 14, "film_atoms_near_the_least": 10, "near_means_within_angstrom": 0.35}, "Ir–N": {"least_angstrom": 2.1, "mean_angstrom": 2.56, "film_atoms": 14, "film_atoms_near_the_least": 8, "near_means_within_angstrom": 0.35}}, "in_the_top_angstrom_of_a_cell_of_the_bare_face": "2 N and 2 Al", "area_angstrom2": 106.9, "film_principal_strains": [0.048, -0.0089], "angle_as_laid_between_film_shortest_in_plane_bond_and_face_shortest_repeat_degrees": 0.0, "k_mesh": [5, 2, 1], "electron_barrier_with_HSE06_edges_eV": 3.32, "ceramic_HSE06_gap_on_its_mesh_eV": 5.63, "barrier_range_over_the_middle_atoms_eV": 0.26, "barrier_definition": "The bulk's HSE06 conduction edge, lined up on the electrostatic potential at the slab's middle atoms, less the slab's r²SCAN+rVV10 Fermi level. The range is the span of those atoms' line-ups. That span is between single sites of a thin, relaxed slab, and isn't the mean's error. In 173 test designs the innermost atoms alone moved the mean by at most about 0.25 eV.", "bulk_HSE06_and_r2SCAN_edges_seconds_on_16_CPUs": 20, "structure_relaxed_by_PET_MAD": {"cell_angstrom": [[-5.374, 0.0, 0.0], [0.0, -19.891, 0.0], [0.0, 0.0, 26.508]], "elements": ["Al", "Al", "Al", "Al", "Al", "Al", "Al", "Al", "N", "N", "N", "N", "N", "N", "N", "N", "Al", "Al", "Al", "Al", "N", "N", "N", "N", "Al", "Al", "Al", "Al", "N", "N", "N", "N", "Al", "Al", "Al", "Al", "N", "N", "N", "N", "Al", "Al", "Al", "Al", "N", "N", "N", "N", "Al", "Al", "Al", "Al", "Al", "Al", "Al", "Al", "N", "N", "N", "N", "N", "N", "N", "N", "Al", "Al", "Al", "Al", "Al", "Al", "Al", "Al", "N", "N", "N", "N", "N", "N", "N", "N", "Al", "Al", "Al", "Al", "N", "N", "N", "N", "Al", "Al", "Al", "Al", "N", "N", "N", "N", "Ir", "Ir", "Ir", "Ir", "Ir", "Ir", "Ir", "Ir", "Ir", "Ir", "Ir", "Ir", "Ir", "Ir", "Ir", "Ir", "Ir", "Ir", "Ir", "Ir", "Ir", "Ir", "Ir", "Ir", "Ir", "Ir", "Ir", "Ir", "Ir", "Ir", "Ir", "Ir", "Ir", "Ir", "Ir", "Ir", "Ir", "Ir", "Ir", "Ir", "Ir", "Ir", "Ir", "Ir", "Ir", "Ir", "Ir", "Ir", "Ir", "Ir", "Ir", "Ir", "Ir", "Ir", "Ir", "Ir"], "positions_angstrom": [[-0.736, -15.002, 5.665], [-0.736, -10.03, 5.665], [-0.736, -5.057, 5.665], [-0.736, -0.084, 5.665], [-4.64, -12.517, 5.665], [-4.64, -7.544, 5.665], [-4.64, -2.571, 5.665], [-4.64, -17.489, 5.665], [-0.895, -11.794, 5.5], [-0.895, -6.821, 5.5], [-0.895, -1.849, 5.5], [-0.895, -16.766, 5.5], [-4.481, -14.28, 5.5], [-4.481, -9.308, 5.5], [-4.481, -4.335, 5.5], [-4.481, -19.253, 5.5], [-3.575, -14.901, 6.987], [-3.575, -9.928, 6.987], [-3.575, -4.956, 6.987], [-3.575, -19.874, 6.987], [-3.582, -11.826, 7.018], [-3.582, -6.853, 7.018], [-3.582, -1.881, 7.018], [-3.582, -16.799, 7.018], [-1.8, -12.414, 6.987], [-1.8, -7.442, 6.987], [-1.8, -2.469, 6.987], [-1.8, -17.387, 6.987], [-1.794, -14.312, 7.019], [-1.794, -9.339, 7.019], [-1.794, -4.367, 7.019], [-1.794, -19.285, 7.019], [-0.896, -14.914, 8.59], [-0.896, -9.942, 8.59], [-0.896, -4.969, 8.59], [-0.896, -19.887, 8.59], [-0.896, -11.84, 8.59], [-0.896, -6.867, 8.59], [-0.896, -1.894, 8.59], [-0.896, -16.812, 8.59], [-4.479, -12.428, 8.59], [-4.479, -7.456, 8.59], [-4.479, -2.483, 8.59], [-4.479, -17.401, 8.59], [-4.479, -14.326, 8.59], [-4.479, -9.353, 8.59], [-4.479, -4.38, 8.59], [-4.479, -19.298, 8.59], [-3.573, -14.925, 10.127], [-3.572, -9.954, 10.108], [-3.579, -4.973, 10.132], [-3.581, -19.87, 10.152], [-1.803, -12.447, 10.104], [-1.805, -7.459, 10.117], [-1.793, -2.479, 10.143], [-1.788, -17.388, 10.152], [-3.579, -11.836, 10.129], [-3.594, -6.874, 10.15], [-3.593, -1.896, 10.164], [-3.588, -16.817, 10.159], [-1.785, -14.33, 10.15], [-1.796, -9.345, 10.125], [-1.781, -4.393, 10.161], [-1.777, -19.296, 10.167], [-0.856, -14.864, 11.728], [-0.872, -9.969, 11.635], [-0.872, -5.026, 11.709], [-0.868, -19.866, 11.741], [-4.514, -12.445, 11.65], [-4.506, -7.512, 11.684], [-4.502, -2.505, 11.723], [-4.498, -17.341, 11.75], [-0.888, -11.819, 11.61], [-0.906, -6.924, 11.694], [-0.897, -1.884, 11.714], [-0.9, -16.748, 11.714], [-4.462, -14.298, 11.656], [-4.479, -9.389, 11.664], [-4.476, -4.41, 11.704], [-4.471, -19.247, 11.723], [-3.51, -14.706, 13.21], [-3.608, -10.019, 13.172], [-3.545, -5.09, 13.18], [-3.537, 0.03, 13.223], [-3.654, -11.93, 13.216], [-3.588, -6.975, 13.202], [-3.575, -1.85, 13.205], [-3.58, -16.598, 13.219], [-1.82, -12.243, 13.137], [-1.83, -7.614, 13.168], [-1.831, -2.54, 13.198], [-1.836, -17.285, 13.234], [-1.722, -14.133, 13.223], [-1.802, -9.523, 13.185], [-1.796, -4.419, 13.203], [-1.794, -19.167, 13.214], [-4.073, -30.18, 15.507], [-4.026, -27.337, 15.233], [-4.049, -24.535, 15.496], [-4.026, -21.759, 15.26], [-4.046, -18.913, 15.456], [-4.027, -16.226, 15.248], [-4.034, -32.882, 15.127], [-6.724, -30.114, 15.195], [-6.686, -27.36, 15.502], [-6.713, -24.554, 15.247], [-6.689, -21.724, 15.474], [-6.704, -18.979, 15.265], [-6.683, -16.095, 15.419], [-6.686, -33.307, 15.214], [-5.438, -31.717, 17.146], [-5.36, -28.788, 17.22], [-5.373, -25.936, 17.214], [-5.382, -23.106, 17.215], [-5.348, -20.285, 17.214], [-5.397, -17.444, 17.213], [-5.297, -14.579, 17.159], [-2.677, -31.685, 17.157], [-2.688, -28.788, 17.207], [-2.68, -25.942, 17.206], [-2.684, -23.115, 17.207], [-2.681, -20.295, 17.21], [-2.68, -17.46, 17.21], [-2.681, -14.606, 17.176], [-4.027, -30.236, 19.091], [-4.027, -27.394, 19.091], [-4.027, -24.552, 19.091], [-4.027, -21.711, 19.091], [-4.027, -18.87, 19.091], [-4.027, -16.028, 19.091], [-4.027, -33.077, 19.091], [-6.714, -30.236, 19.091], [-6.714, -27.394, 19.091], [-6.714, -24.552, 19.091], [-6.714, -21.711, 19.091], [-6.714, -18.87, 19.091], [-6.714, -16.028, 19.091], [-6.714, -33.077, 19.091], [-5.37, -31.656, 21.008], [-5.37, -28.815, 21.008], [-5.37, -25.973, 21.008], [-5.37, -23.132, 21.008], [-5.37, -20.29, 21.008], [-5.37, -17.449, 21.008], [-5.37, -14.607, 21.008], [-2.683, -31.656, 21.008], [-2.683, -28.815, 21.008], [-2.683, -25.973, 21.008], [-2.683, -23.132, 21.008], [-2.683, -20.29, 21.008], [-2.683, -17.449, 21.008], [-2.683, -14.607, 21.008]]}, "structure_relaxed_by_DFT": {"cell_angstrom": [[-5.374, 0.0, 0.0], [0.0, -19.891, 0.0], [0.0, 0.0, 26.508]], "elements": ["Al", "Al", "Al", "Al", "Al", "Al", "Al", "Al", "N", "N", "N", "N", "N", "N", "N", "N", "Al", "Al", "Al", "Al", "N", "N", "N", "N", "Al", "Al", "Al", "Al", "N", "N", "N", "N", "Al", "Al", "Al", "Al", "N", "N", "N", "N", "Al", "Al", "Al", "Al", "N", "N", "N", "N", "Al", "Al", "Al", "Al", "Al", "Al", "Al", "Al", "N", "N", "N", "N", "N", "N", "N", "N", "Al", "Al", "Al", "Al", "Al", "Al", "Al", "Al", "N", "N", "N", "N", "N", "N", "N", "N", "Al", "Al", "Al", "Al", "N", "N", "N", "N", "Al", "Al", "Al", "Al", "N", "N", "N", "N", "Ir", "Ir", "Ir", "Ir", "Ir", "Ir", "Ir", "Ir", "Ir", "Ir", "Ir", "Ir", "Ir", "Ir", "Ir", "Ir", "Ir", "Ir", "Ir", "Ir", "Ir", "Ir", "Ir", "Ir", "Ir", "Ir", "Ir", "Ir", "Ir", "Ir", "Ir", "Ir", "Ir", "Ir", "Ir", "Ir", "Ir", "Ir", "Ir", "Ir", "Ir", "Ir", "Ir", "Ir", "Ir", "Ir", "Ir", "Ir", "Ir", "Ir", "Ir", "Ir", "Ir", "Ir", "Ir", "Ir"], "positions_angstrom": [[-0.736, -15.002, 5.665], [-0.736, -10.03, 5.665], [-0.736, -5.057, 5.665], [-0.736, -0.084, 5.665], [-4.64, -12.517, 5.665], [-4.64, -7.544, 5.665], [-4.64, -2.571, 5.665], [-4.64, -17.489, 5.665], [-0.895, -11.794, 5.5], [-0.895, -6.821, 5.5], [-0.895, -1.849, 5.5], [-0.895, -16.766, 5.5], [-4.481, -14.28, 5.5], [-4.481, -9.308, 5.5], [-4.481, -4.335, 5.5], [-4.481, -19.253, 5.5], [-3.575, -14.901, 6.987], [-3.575, -9.928, 6.987], [-3.575, -4.956, 6.987], [-3.575, -19.874, 6.987], [-3.582, -11.826, 7.018], [-3.582, -6.853, 7.018], [-3.582, -1.881, 7.018], [-3.582, -16.799, 7.018], [-1.8, -12.414, 6.987], [-1.8, -7.442, 6.987], [-1.8, -2.469, 6.987], [-1.8, -17.387, 6.987], [-1.794, -14.312, 7.019], [-1.794, -9.339, 7.019], [-1.794, -4.367, 7.019], [-1.794, -19.285, 7.019], [-0.896, -14.914, 8.59], [-0.896, -9.942, 8.59], [-0.896, -4.969, 8.59], [-0.896, -19.887, 8.59], [-0.896, -11.84, 8.59], [-0.896, -6.867, 8.59], [-0.896, -1.894, 8.59], [-0.896, -16.812, 8.59], [-4.479, -12.428, 8.59], [-4.479, -7.456, 8.59], [-4.479, -2.483, 8.59], [-4.479, -17.401, 8.59], [-4.479, -14.326, 8.59], [-4.479, -9.353, 8.59], [-4.479, -4.38, 8.59], [-4.479, -19.298, 8.59], [-3.574, -14.927, 10.126], [-3.574, -9.955, 10.108], [-3.579, -4.974, 10.134], [-3.582, -19.873, 10.155], [-1.805, -12.45, 10.103], [-1.806, -7.46, 10.117], [-1.794, -2.481, 10.146], [-1.788, -17.39, 10.152], [-3.576, -11.835, 10.118], [-3.593, -6.874, 10.141], [-3.593, -1.898, 10.158], [-3.586, -16.816, 10.149], [-1.788, -14.33, 10.142], [-1.802, -9.344, 10.112], [-1.782, -4.394, 10.154], [-1.78, -19.296, 10.159], [-0.858, -14.86, 11.723], [-0.876, -9.974, 11.615], [-0.87, -5.033, 11.705], [-0.869, -19.868, 11.735], [-4.513, -12.443, 11.638], [-4.507, -7.518, 11.674], [-4.506, -2.51, 11.72], [-4.498, -17.341, 11.739], [-0.885, -11.821, 11.596], [-0.905, -6.928, 11.685], [-0.898, -1.882, 11.705], [-0.899, -16.743, 11.697], [-4.466, -14.293, 11.64], [-4.488, -9.392, 11.652], [-4.476, -4.413, 11.698], [-4.474, -19.243, 11.71], [-3.514, -14.68, 13.202], [-3.631, -10.021, 13.174], [-3.547, -5.099, 13.181], [-3.545, 0.046, 13.223], [-3.65, -11.932, 13.192], [-3.571, -6.98, 13.166], [-3.57, -1.83, 13.175], [-3.572, -16.568, 13.18], [-1.813, -12.213, 13.14], [-1.82, -7.631, 13.165], [-1.828, -2.535, 13.2], [-1.83, -17.265, 13.23], [-1.726, -14.11, 13.203], [-1.826, -9.537, 13.138], [-1.804, -4.41, 13.172], [-1.803, -19.142, 13.183], [-4.076, -30.178, 15.492], [-4.01, -27.31, 15.218], [-4.071, -24.528, 15.475], [-4.013, -21.746, 15.238], [-4.058, -18.909, 15.445], [-4.034, -16.25, 15.207], [-4.046, -32.874, 15.122], [-6.73, -30.045, 15.164], [-6.679, -27.355, 15.485], [-6.743, -24.524, 15.235], [-6.683, -21.715, 15.458], [-6.726, -18.982, 15.242], [-6.688, -16.093, 15.402], [-6.688, -33.308, 15.204], [-5.444, -31.718, 17.116], [-5.36, -28.788, 17.192], [-5.378, -25.939, 17.183], [-5.382, -23.106, 17.186], [-5.358, -20.286, 17.185], [-5.397, -17.443, 17.179], [-5.301, -14.575, 17.127], [-2.679, -31.7, 17.12], [-2.696, -28.786, 17.165], [-2.687, -25.945, 17.16], [-2.682, -23.124, 17.165], [-2.693, -20.305, 17.169], [-2.674, -17.461, 17.168], [-2.688, -14.605, 17.144], [-4.03, -30.232, 19.056], [-4.03, -27.391, 19.056], [-4.03, -24.549, 19.056], [-4.03, -21.708, 19.056], [-4.03, -18.866, 19.056], [-4.03, -16.025, 19.056], [-4.03, -33.074, 19.056], [-6.717, -30.232, 19.056], [-6.717, -27.391, 19.056], [-6.717, -24.549, 19.056], [-6.717, -21.708, 19.056], [-6.717, -18.866, 19.056], [-6.717, -16.025, 19.056], [-6.717, -33.074, 19.056], [-5.374, -31.653, 20.973], [-5.374, -28.811, 20.973], [-5.374, -25.97, 20.973], [-5.374, -23.128, 20.973], [-5.374, -20.287, 20.973], [-5.374, -17.445, 20.973], [-5.374, -14.604, 20.973], [-2.686, -31.653, 20.973], [-2.686, -28.811, 20.973], [-2.686, -25.97, 20.973], [-2.686, -23.128, 20.973], [-2.686, -20.287, 20.973], [-2.686, -17.445, 20.973], [-2.686, -14.604, 20.973]]}, "run_times": ["search of a film's placings with PET-MAD (152 atoms): 88 s on 16 vCPUs (AMD EPYC).", "r²SCAN+rVV10 relaxation of a slab, 5 runs (56 to 152 atoms): 49 to 838 s each on 16 vCPUs (AMD EPYC, Intel Xeon).", "r²SCAN+rVV10 levels of a slab (152 atoms): 101 s on 16 vCPUs (AMD EPYC)."]}